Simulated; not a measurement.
{"formula": "GaBr3", "space_group": "P2_1/c", "property": "relaxed structure and formation energy", "method": {"name": "r²SCAN+rVV10", "program": "dft", "known_error": "On crystals of molecules or chains in our tests, it missed measured formation enthalpies by 0.07 eV per atom and volumes by 3% on average. Its competing phases and elements may have used any of our builds. Put on one zero, their energies agreed within 0.13 meV per atom in nine of ten, but about one magnetic run in fifty ended in another state."}, "notes": ["A learned potential took the relaxation's first steps, and DFT finished it. No distortion of lower symmetry was looked for, except any that an order of spins or orbitals brings, so the crystal may be unstable against one.", "The hull is built from a list of measured and predicted phases of these elements, in the same method. Most of those were relaxed by a learned potential and then loosely by DFT, which in a few left the potential's cell as it was.", "The cohesive energy is relative to free atoms, and not to free molecules.", "A label such as Br1 counts that element's sites, in the structure's order.", "In a crystal of molecules, the gap in r²SCAN+rVV10 was typically 35 to 45% narrower than by G₀W₀ in our tests."], "caution": "Some of these results are doubtful; see the notes after them.", "structure": {"cell": {"a": 8.793, "b": 5.536, "c": 10.9, "beta": 107.8}, "sites": [["Ga", "4e", 0.2019, 0.0016, 0.0498], ["Br", "4e", 0.0008, 0.7271, 0.3831], ["Br", "4e", 0.3307, 0.2447, 0.4516], ["Br", "4e", 0.3318, 0.7506, 0.712]], "relaxed_in": "r²SCAN+rVV10", "before_relaxation": {"source": "a measured one from the Crystallography Open Database", "space_group": "P2_1/c", "cell": {"a": 8.874, "b": 5.637, "c": 11.006, "beta": 107.81}, "sites": [["Ga", "4e", 0.2005, 0.0022, 0.0496], ["Br", "4e", 0.0014, 0.7233, 0.385], ["Br", "4e", 0.3276, 0.2485, 0.4531], ["Br", "4e", 0.3297, 0.7439, 0.7096]]}}, "values": {"formation_energy_eV_per_atom": -0.912, "energy_above_hull_meV_per_atom": 0, "cohesive_energy_eV_per_atom": 2.78, "band_gap_eV": 3.68, "gap_is_direct": false, "least_direct_gap_eV": 3.69, "density_g_per_cm3": 4.07, "volume_Å3_per_atom": 31.57, "magnetic_order": "none", "dimensions_of_bonding": 0, "is_polar": false, "nearest_neighbours_Å": {"Ga–Br": 2.27}, "neighbours": {"Ga": "4 Br (2 at 2.27 and 2 at 2.46 Å) [GaBr₄ tetrahedron, angles 93 to 123°]", "Br1": "2 Ga at 2.46 Å (87° apart)", "Br2": "1 Ga at 2.27 Å", "Br3": "1 Ga at 2.27 Å"}, "shortest_distances_of_other_pairs_Å": {"Ga–Ga": 3.38}, "lowest_mixture_of_other_formulas": [{"formula": "Ga3Br7", "space_group": "Pna2_1", "share_of_atoms": 0.833, "formation_energy_eV_per_atom": -0.853, "structure_is_by_analogy": true}, {"formula": "Br2", "share_of_atoms": 0.167}], "energy_above_that_mixture_meV_per_atom": -201}, "measured": ["Measured at an unlisted temperature: a = 8.874 Å, b = 5.637 Å, c = 11.006 Å and β = 107.81° (Zeitschrift für Kristallographie 219, 88, 2004; COD 8103998). The relaxed volume is 3.6% smaller. In the measured cell, the relaxed fractional coordinates put every atom within 0.05 Å of its measured place.", "The measured melting point is 396 K (quoted by Seko et al., arXiv:1310.1546, 2013).", "Measured on GaBr3 (phase not stated): cohesive energy 2.64 eV per atom (heats of formation).", "Measured on GaBr3 (orthorhombic): density 3.69 g/cm³ (298 K).", "Measured on GaBr3 (phase not stated): density 3.7 g/cm³.", "Measured on GaBr3 (phase not stated): formation enthalpy -92.4 kcal/mol (298 K).", "Measured on GaBr3 (phase not stated): formation enthalpy -386.6 kJ/mol (298 K).", "Measured on GaBr3 (phase not stated): formation enthalpy -92.4 kcal/mol, or -1 eV/atom (298 K).", "Measured: volume 32.76 Å³/atom (diffraction)."], "notes_on_the_results": {"notes": ["Through its 4 Br, Ga shares an edge with 1 Ga.", "The strongest bonds, judged by their lengths, form separate Ga₂Br₆ groups, and the shortest contact between those is Br–Br at 3.79 Å.", "The formation energy is relative to α-Ga and solid Br₂.", "Only estimates put some other structures of this formula higher, so one may still be lower. They rest partly on a stored DFT result in the DFT code's r²SCAN+D4, shifted by a fit to the scale of the DFT code's r²SCAN+rVV10, and partly on a structure that a learned potential relaxed, and DFT didn't.", "No moments survive from a start with parallel spins.", "The band gap is indirect, from a point near k = (0.3, 0.36, 0.35) to Γ. The least direct gap lies at Γ. Here k is in the reciprocal axes of the conventional cell."]}, "run_times": {"relaxation_and_ground_state": ["r²SCAN+rVV10 single point (16 atoms, 24 k-points, spin-polarised): 8 s on 16 vCPUs (Intel Xeon).", "r²SCAN+rVV10 relaxation, 2 runs (16 atoms): 7 s (80 k-points, 2 steps) and 9 s (24 k-points, 7 steps) on 16 vCPUs (AMD EPYC).", "r²SCAN+rVV10 single point with band energies, 3 runs (16 atoms, 24 k-points): from 5 s (bands at 15 k-points) to 10 s (bands at 73 k-points) on 16 vCPUs (AMD EPYC), summing to 22 s.", "Together these used 12 vCPU-minutes."]}}